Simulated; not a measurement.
{"formula": "Ca2YAu3", "space_group": "Cmmm", "property": "surface energy and work function", "of": {"face": "(1 3 0)", "termination": "half a plane of Au, with Au at 0.11 Å and Ca2Y at 1.80 Å beneath it as cut"}, "method": {"name": "r²SCAN on a slab", "program": "dft", "known_error": "In our r²SCAN tests, work functions were 0.2 eV too low on average and up to 0.7 (37 faces of 16 crystals), and five elements' mean surface energies within 21% of measurement; compounds' are untested."}, "notes": ["The surface stress is rough: in our test on one face of a metal, it went from 0.8 to 1.9 N/m with the mesh and the thickness.", "The cut leaves half of one plane on each side, and a face that ends in a whole plane can have very different values.", "The slab is bare and stoichiometric. A learned potential (PET-OMat) chose its cut and starting positions, from which r²SCAN relaxed it. A reconstruction may have been missed, and no other thickness was tried.", "The values leave out spin–orbit coupling."], "values": {"surface_energy_J_per_m2": 0.99, "work_function_eV": 3.76, "tensile_surface_stress_averaged_over_directions_N_per_m": 0.0, "outer_atoms_move_out_from_slab_middle_A": {"Au": -0.27}}, "structure": {"cell": {"a": 5.075, "b": 15.42, "c": 3.57}, "sites": [["Ca", "4i", 0, 0.3311, 0], ["Y", "2a", 0, 0, 0], ["Au", "2c", 0.5, 0, 0.5], ["Au", "4j", 0, 0.1569, 0.5]], "relaxed_in": "r²SCAN", "starting_structure": "a calculated one from the Alexandria database", "slab": {"atoms": 48, "thickness_A": 14.4, "surface_cell": {"a": 3.57, "b": 21.67, "gamma": 90.0}}}, "ground_state": {"method": "r²SCAN", "program": "dft", "energy_above_hull_meV_per_atom": 29, "magnetic_order": "none"}, "notes_on_the_results": {"notes": ["The cut breaks 25.9 Ca–Au (3.11 to 3.23 Å), 5.2 Au–Au (3.51 Å), 5.2 Ca–Y (3.64 Å), 5.2 Y–Au (3.10 Å) and 2.6 Ca–Ca (3.56 Å) bonds per nm², for the two new faces together.", "Another cut of this face gives 1.0 J/m², as the mean of its two sides."]}, "run_times": {"this_property": ["The learned potential PET-OMat, first guess at the structure, which DFT may not use (6 atoms): 6 s on 4 vCPUs (AMD EPYC).", "The learned potential PET-OMat, screening and relaxations of candidate slabs, 3 runs (at most 112 atoms): from 50 s (1 face) to 2.8 min (13 faces) on 16 vCPUs (AMD EPYC), summing to 4.5 min.", "r²SCAN relaxation in a fixed cell, 5 runs (cell with vacuum): from 19 s (12 atoms, 88 k-points, 4 steps) to 3.8 min (48 atoms, 22 k-points, 5 steps) on 16 vCPUs (Intel Xeon), summing to 9.2 min.", "r²SCAN single point, 10 runs: from 22 s (6 atoms, 1,568 k-points) to 2.0 min (48 atoms, 48 k-points, cell with vacuum) on 16 vCPUs (Intel Xeon), summing to 9.2 min.", "Together these used 6.1 vCPU-hours.", "These runs were for 5 cuts of its faces together."]}}